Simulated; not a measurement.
{"formula": "Cu2V8C20O21N4H16", "space_group": "P-1", "property": "a calculation that gave no result", "of": {"calculation": "magnetocrystalline anisotropy", "settings": {"functional": "r2SCAN", "self-consistent": false}}, "method": {"name": "magnetocrystalline anisotropy, for the crystal as relaxed in r²SCAN+rVV10", "program": "dft"}, "notes": ["The remaining notes are on the crystal's structure and ground state.", "r²SCAN binds monovalent Cu in oxides too weakly against divalent Cu and the metal, by about 0.1 eV for each Cu atom in our test against measurement. So it makes Cu₂O unstable against CuO and Cu, though the real one is stable.", "Without a U, the gap in r²SCAN+rVV10 of a compound with moments on an open d shell can be several times too narrow.", "r²SCAN+rVV10 can choose the wrong magnetic order, or give one to a crystal that really has none."], "structure": {"cell": {"a": 7.981, "b": 9.488, "c": 11.527, "alpha": 86.08, "beta": 72.51, "gamma": 73.25}, "sites": [["N", "2i", 0.3505, 0.5481, 0.3216], ["N", "2i", 0.4398, 0.4146, 0.8926], ["H", "2i", -0.0084, 0.6977, 0.0613], ["H", "2i", 0.1039, 0.6247, 0.4534], ["H", "2i", 0.1207, 0.4679, 0.1636], ["H", "2i", 0.1542, 0.737, 0.8466], ["H", "2i", 0.178, 0.4292, 0.599], ["H", "2i", 0.2974, 0.743, 0.6622], ["H", "2i", 0.4106, 0.2903, 0.0472], ["H", "2i", 0.4871, 0.2411, 0.5396], ["Cu", "2i", 0.3161, 0.7076, 0.2043], ["V", "2i", 0.1118, 0.0839, 0.6224], ["V", "2i", 0.1284, 0.1751, 0.319], ["V", "2i", 0.1997, 0.0046, 0.0359], ["V", "2i", 0.4696, 0.0288, 0.7535], ["C", "2i", 0.1171, 0.6173, 0.013], ["C", "2i", 0.1884, 0.4912, 0.0709], ["C", "2i", 0.2082, 0.6401, 0.8936], ["C", "2i", 0.2338, 0.5404, 0.4308], ["C", "2i", 0.2775, 0.4304, 0.5115], ["C", "2i", 0.3498, 0.391, 0.0068], ["C", "2i", 0.3712, 0.5369, 0.8356], ["C", "2i", 0.4314, 0.6643, 0.6352], ["C", "2i", 0.4476, 0.3272, 0.4782], ["C", "2i", 0.4846, 0.5533, 0.7125], ["O", "1a", 0, 0, 0], ["O", "2i", 0.0324, 0.3468, 0.3175], ["O", "2i", 0.0585, 0.7914, 0.284], ["O", "2i", 0.0593, 0.9224, 0.6272], ["O", "2i", 0.1458, 0.1177, 0.1543], ["O", "2i", 0.1559, 0.147, 0.4783], ["O", "2i", 0.3066, 0.8377, 0.068], ["O", "2i", 0.3162, 0.0483, 0.6678], ["O", "2i", 0.3394, 0.0738, 0.9091], ["O", "2i", 0.3897, 0.1448, 0.2575], ["O", "2i", 0.4018, 0.861, 0.2944]], "relaxed_in": "r²SCAN+rVV10", "starting_structure": "a measured one from the Crystallography Open Database"}, "ground_state": {"method": "r²SCAN+rVV10", "program": "dft", "energy_above_hull_meV_per_atom": 176, "magnetic_order": "ferrimagnetic"}, "notes_on_the_results": {"notes": ["The anisotropy is not settled, since second variation couldn't be solved, and self-consistent runs alone aren't made for an order of so low a symmetry. The finest k-mesh has 24 points, with a smearing of 0.05 eV."]}, "run_times": {"this_calculation": ["r²SCAN single point with force-theorem magnetic anisotropy, stopped by an error (71 atoms, 24 k-points, spin-polarised): 6.4 min on 16 vCPUs (Intel Xeon).", "r²SCAN single point (71 atoms, 24 k-points, spin-polarised): 3.6 min on 16 vCPUs (Intel Xeon).", "pymatgen, Ewald sums of magnetic dipoles: 1 s on 4 vCPUs (AMD EPYC).", "Together these used 2.7 vCPU-hours."]}}